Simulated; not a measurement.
{"formula": "Tl2FeCl3F", "space_group": "Immm", "property": "magnetic ground state among collinear orders", "method": {"name": "r²SCAN+U+rVV10 (U = 2.5 eV on Fe)", "program": "dft", "known_error": "On oxides and halides with a U in our tests, it told rightly whether a magnet has a net moment or is an antiferromagnet in 158 of 184, missed measured ordered moments by 0.3 μB on average, and gave an order to 10 of 11 that really have none. Its competing phases and elements may have used any of our builds. Put on one zero, their energies agreed within 0.13 meV per atom in nine of ten, but about one magnetic run in fifty ended in another state."}, "notes": ["The moments are spins alone, and a site's is that within a sphere whose radius is about 0.4 of its atom's shortest bond.", "The values with spin–orbit coupling rest on a further run, with no atom moved and the spins started along c. All the others leave it out.", "In our tests on five chlorides and bromides, the gap in r²SCAN with a U was up to 1.5 eV too narrow. We have tested no fluoride, whose gap may be several eV too narrow.", "With spin–orbit coupling a gap in r²SCAN+U+rVV10 is usually too narrow, so it needn't be nearer the real one than the gap without."], "caution": "Some of these results are doubtful; see the notes after them.", "structure": {"cell": {"a": 3.974, "b": 5.081, "c": 16.435}, "sites": [["Tl", "4i", 0, 0, 0.3496], ["Fe", "2a", 0, 0, 0], ["Cl", "2d", 0.5, 0, 0.5], ["Cl", "4i", 0, 0, 0.1535], ["F", "2b", 0, 0.5, 0.5]], "relaxed_in": "r²SCAN+U+rVV10 (U = 2.5 eV on Fe)", "starting_structure": "a calculated one from the Alexandria database"}, "values": {"magnetic_order": "antiferromagnetic", "kind_of_order_is_decided_in_this_method": true, "net_moment_μB_per_formula_unit": 0.0, "site_moments_μB": {"Fe": [3.38, -3.38]}, "with_spin_orbit": {"sizes_of_spin_moments_μB": {"Fe": 3.38}}, "without_it_on_the_same_k_points": {"sizes_of_spin_moments_μB": {"Fe": 3.38}}, "list_of_orders": [{"order": "the ground state's order (spins opposed in all of the Fe–Fe pairs at 3.98 Å, all at 5.09 Å and half at 8.82 Å)", "energy_meV_per_magnetic_atom": -38}, {"order": "spins opposed in all of the Fe–Fe pairs at 3.98 Å, none at 5.09 Å and half at 8.82 Å", "energy_meV_per_magnetic_atom": -20}, {"order": "spins opposed in none of the Fe–Fe pairs at 3.98 Å, all at 5.09 Å and half at 8.82 Å", "energy_meV_per_magnetic_atom": -19.3}, {"order": "spins opposed in none of the Fe–Fe pairs at 3.98 Å, none at 5.09 Å and all at 8.82 Å", "energy_meV_per_magnetic_atom": 0.0}, {"order": "parallel spins", "energy_meV_per_magnetic_atom": 0}]}, "ground_state": {"method": "r²SCAN+U+rVV10", "program": "dft", "energy_above_hull_meV_per_atom": 0}, "notes_on_the_results": {"notes": ["By their coarse meshes of k-points, the list's energies can be several meV off.", "Spins are opposed in all of the Fe–Fe pairs at 3.97 Å and in all at 5.08 Å. The spins form alternating (110) layers, 3.1 Å apart. The pairs that Cl or F bridges at over 140° are Fe–F–Fe at 3.97 Å (180°), all opposed; and Fe–Cl–Fe at 5.08 Å (180°), all opposed.", "This is the lowest state found from six collinear starts. The list's distances and energies, per Fe, are from rougher runs with fewer k-points, on the structure relaxed from parallel spins. With the two compared states relaxed and with the full k-points, this state lies 38 meV per Fe below parallel spins. The list leaves out the state without moments, which lies at +2499.", "The electrons with a U may settle in several states, and this is the lowest that a search found in this cell."]}}